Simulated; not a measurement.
{"formula": "MgCu4Ge", "space_group": "F-43m", "property": "optical response and colour of a metal", "method": {"name": "r²SCAN", "program": "dft", "known_error": "In our tests on 21 metals, its reflectance near 633 nm missed the measured one by 4 percentage points in the median, but by 19 to 28 in copper, TiN and AuAl₂, and in an earlier test by 38 in VN."}, "notes": ["The spectrum is that of independent particles, without local fields or spin–orbit coupling. The free electrons' damping isn't calculated, but taken as 0.1 eV. The transitions between bands are smeared by 0.1 eV, and their lifetimes, which would smooth peaks and dips, are left out.", "A reflectance is a flat surface's at normal incidence, and the colour is that of its mirror reflection in daylight. They and ε are means over polarisations. The film is free-standing and has that mean ε, and the sunlight is AM1.5G. The sphere is far smaller than the wavelength, and a value for a range is a mean over photon energy.", "r²SCAN puts the filled d bands of Cu too high, so any transitions from them begin too low, in a true metal by some tenths of an eV.", "The lowest plasmon is taken as the first energy at which ε₁ rises through zero with an ε₂ under 2, or under 5 if that zero is sharp. The strongest peak of energy loss can lie far higher. Over 8 eV ε₁ often grazes zero, so the plasmon can be many eV wide, and another zero could have counted. Its energy hasn't been tested against measurement."], "structure": {"cell": {"a": 6.864}, "sites": [["Mg", "4a", 0, 0, 0], ["Cu", "16e", 0.6253, 0.6253, 0.6253], ["Ge", "4c", 0.25, 0.25, 0.25]], "relaxed_in": "r²SCAN", "starting_structure": "a calculated one from the Alexandria database"}, "values": {"unscreened_plasma_energy_of_free_electrons_eV": 3.83, "lowest_plasmon_eV": 14.24, "interband_onset_eV": 0.56, "reflectance_percent": {"450 nm": 62, "550 nm": 64, "633 nm": 73, "650 nm": 74}, "permittivity_at_633_nm": {"ε1": -17, "ε2": 21}, "interband_ε2": {"0.5 eV": 0.25, "0.75 eV": 15, "1 eV": 84, "1.25 eV": 124, "1.5 eV": 53, "2 eV": 20, "3 eV": 13, "5 eV": 8.0}, "plasmonic_quality_−ε1/ε2_at_633_nm": 0.81, "colour_CIELAB": {"L*": 85, "a*": 4, "b*": 3, "C*": 5}, "sunlight_absorbed_by_an_opaque_piece_percent": 30, "daylight_through_a_10_nm_film_percent": 21, "absorption_of_a_small_sphere_in_water_um2_per_um3": {"400 to 700 nm": 14, "700 to 1350 nm": 1.7}, "mean_interband_ε2_from_800_to_2500_nm": 62}, "ground_state": {"method": "r²SCAN", "program": "dft", "energy_above_hull_meV_per_atom": 73, "magnetic_order": "none"}, "notes_on_the_results": {"notes": ["The mean ε₁ first rises through zero at 0.47 eV, but with an ε₂ of 13 that is too damped to count as a plasmon. The lowest zero that is sharp, or has little loss, is the plasmon at 14.24 eV.", "Up to 8 eV, the mean ε₂ of the transitions between bands has a local peak of 128 at 1.2 eV. It first reaches 1 at 0.56 eV. A clear window, in which it stays under 1 just above the plasmon, is looked for only where the plasmon lies under 5 eV.", "The absorption of a small sphere of it in water has no strong, clear peak between 0.5 and 5 eV, but rises to 66 μm² per μm³ by 5 eV. The sphere's plasmon needs ε₁ near −3.5 and a small ε₂."]}, "run_times": {"this_property": ["r²SCAN single point with independent-particle optics (6 atoms, 9×9×9 k-mesh, 77 bands, k·p interpolation between the k-points): 35 s on 4 vCPUs (AMD EPYC)."]}}